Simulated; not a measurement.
{"material": "amorphous SiO₂/largely crystalline HfO₂ with an oxide layer of 75% Lu and 25% Ge", "family": "dipole layers between amorphous silica and largely crystalline hafnia", "design": {"dopant": "Ge", "codopant": "Lu", "share": 75}, "added_cations_1e14_per_cm2": {"Ge": 1.81, "Lu": 5.44}, "method": "Learned potentials made this structure. NEP89 quenched the two films, and PET-MAD relaxed them, and then, with every mass set to 25 u, melted the middle of the stack at 5000 K, held it at 3200 K for 4.5 ps, cooled it to 1400 K in 9 ps and then to 100 K, and relaxed it. r²SCAN at 500 eV (PAW, Γ point, dipole correction) then relaxed it for up to 12 steps, towards 0.12 eV/Å. Atoms tagged 0 stayed where the potentials put them, and those tagged 2 moved as one body. The undoped stacks' and crystalline oxides' values were calculated beforehand in the DFT code, with the same PAW files. A threshold shift is the vacuum step of a blank, which is the same stack with a layer of HfO₂, less this stack's.", "check_against_measurements": "This method missed its check: for six elements, differences between mean shifts were 0.32 V off, where 0.25 was allowed and predicting no change gives 0.44. That supports a large change's direction, and not its size. The other quantities are unchecked. No measured shift was compared for Ge. No measured shift was compared for Lu.", "limits": "There is no silicon channel, gate metal or fixed charge, and the layer was put at the interface by hand. The potentials have no explicit long-range electrostatics. PET-MAD's energies favour large dipoles more than r²SCAN's do, so it probably exaggerates differences between layers. The slab's free faces can set its gap. The melt's height is fixed by an assumed volume for each oxide, which the added thickness mostly repeats.", "note": "This is one small glass. Its step scatters from glass to glass by 0.6 to 1.2 V, depending on the layer, so only the mean of many is a prediction. A state's shares are as the DFT code divides it among the atoms, and another division would give other shares.", "zero_of_the_shifts": "The blank only adds HfO₂ to HfO₂, which should shift nothing, yet its vacuum step lies 0.26 ± 0.05 V from that of the stack with no layer, for an unknown cause. So the zero of these shifts is unsure by about that much, and those from the blank were mostly more negative than the measured ones. This layer's mean shift is negative from the blank and positive from the stack with no layer, so the calculation doesn't show which way it moves a threshold.", "threshold_shift_of_all_cells_V": {"mean": -0.256, "standard_error": 0.082, "cells": 127, "mean_from_the_stack_with_no_layer": 0.015}, "r2SCAN": {"vacuum_step_hafnia_less_silica_eV": -0.771, "slab_gap_eV": 4.2, "highest_filled_state_shares": {"Si": 0.0, "O": 0.83, "Hf": 0.05, "Lu": 0.12, "Ge": 0.0}, "lowest_empty_state_shares": {"Si": 0.06, "O": 0.62, "Hf": 0.13, "Lu": 0.09, "Ge": 0.1}, "threshold_shift_V": -1.25, "largest_force_left_eV_per_angstrom": 0.45, "dopants": {"Ge": {"effective_coordination_number": 4.21, "oxygen_bond_angstrom": 1.798, "share_of_its_oxygens_on_Si": 0.33, "share_of_its_oxygens_on_Hf": 0.56}, "Lu": {"effective_coordination_number": 5.29, "oxygen_bond_angstrom": 2.209, "share_of_its_oxygens_on_Si": 0.25, "share_of_its_oxygens_on_Hf": 0.75}}, "Si_O_Si_bridges": 43, "oxygens_on_one_Si": 10, "O_O_bonds": 0}, "structure_from_the_learned_potentials": {"cell_angstrom": [10.5, 10.5, 29.0], "elements": "Si O O Si O O Si O O O O O O O O O O O Si Si O Si O O O O Si Si O O Si O O Si Si O Si O Si Si O O O O Si Si O O O O O O O Si Si O O O Si Si Si O O Si O O O Si O O O Si O Hf Hf O Hf O O O Hf O O Hf O O O O O O Hf Hf Hf O O O O Hf O Hf Hf O O Hf Hf O O Hf O Hf Hf O Hf O Hf O Hf O O O O O Hf O O Hf O O O Hf O O O O O O O O O O O Hf O Hf O O O O Lu O Lu O Lu Lu O O Lu O Ge Ge O O Lu O O", "tags": "110110010111001001101111011001000100010100000111100100100011011010001010111222122112212221121211222211121221122221121111221122121121211221221112111111111111111111111", "positions_angstrom": [[3.351, 2.055, 15.402], [3.486, 6.805, 9.754], [6.627, 9.704, 5.434], [9.871, 1.901, 12.032], [8.447, 7.518, 9.918], [6.718, 4.893, 7.628], [4.509, 2.993, 8.341], [5.879, 2.927, 9.189], [7.6, 8.615, 7.725], [0.618, 0.862, 12.002], [5.69, 4.826, 12.439], [7.176, 9.832, 10.124], [5.556, 5.339, 5.29], [1.045, 4.351, 5.951], [4.117, 9.523, 9.771], [8.348, 3.036, 8.291], [1.243, 9.675, 5.564], [7.458, 4.587, 10.366], [0.898, 6.436, 10.997], [0.204, 8.68, 6.341], [10.186, 0.198, 15.588], [8.495, 10.135, 11.027], [1.848, 1.67, 14.807], [1.002, 7.891, 10.253], [4.457, 6.346, 7.41], [8.492, 1.079, 11.728], [4.466, 8.011, 10.282], [7.862, 9.688, 6.51], [9.864, 2.401, 6.254], [0.91, 5.079, 10.09], [4.021, 10.445, 8.45], [7.293, 3.114, 5.842], [2.915, 6.08, 5.317], [0.844, 3.464, 9.894], [3.371, 5.82, 8.473], [4.822, 3.277, 6.761], [7.117, 3.914, 8.871], [10.063, 2.955, 10.786], [1.555, 5.878, 6.207], [7.232, 4.986, 11.961], [3.652, 4.265, 8.89], [3.831, 10.454, 5.33], [1.917, 5.953, 7.788], [3.85, 1.557, 8.54], [6.113, 4.17, 6.289], [1.954, 1.013, 11.079], [5.893, 7.622, 9.62], [9.98, 6.559, 11.825], [4.138, 2.541, 14.062], [1.891, 1.73, 6.183], [5.171, 9.845, 7.468], [2.072, 2.623, 10.637], [8.015, 0.734, 6.999], [0.844, 2.901, 6.687], [8.655, 7.433, 11.526], [9.223, 9.119, 5.832], [2.683, 10.059, 7.615], [0.941, 3.118, 8.301], [0.588, 9.289, 9.487], [7.241, 8.422, 9.267], [2.395, 0.167, 6.128], [4.418, 8.061, 11.901], [8.643, 8.935, 12.143], [8.362, 2.306, 6.82], [1.651, 10.479, 9.847], [4.749, 7.971, 5.411], [0.517, 7.113, 5.949], [4.431, 6.442, 5.796], [9.722, 9.964, 10.01], [0.293, 8.938, 7.948], [8.3, 4.571, 13.095], [5.069, 9.499, 5.869], [8.213, 5.105, 16.236], [6.542, 2.158, 19.48], [8.52, 0.358, 17.5], [3.61, 9.043, 21.89], [4.727, 7.295, 22.179], [6.092, 0.292, 23.652], [4.932, 9.057, 14.343], [3.608, 5.548, 21.891], [4.725, 0.294, 22.176], [5.113, 2.107, 18.11], [4.954, 3.815, 20.06], [7.391, 9.037, 23.28], [3.61, 2.046, 21.889], [7.325, 0.291, 15.863], [8.86, 5.541, 21.891], [6.136, 2.038, 21.693], [8.535, 0.288, 23.702], [7.512, 4.025, 19.44], [5.989, 9.417, 16.079], [2.142, 9.042, 23.284], [0.755, 5.733, 19.536], [3.286, 3.795, 23.703], [9.986, 5.74, 18.048], [10.2, 1.702, 17.923], [8.535, 3.786, 23.701], [4.725, 3.796, 22.177], [8.54, 7.289, 23.708], [7.387, 2.037, 23.278], [3.782, 0.547, 18.332], [7.695, 2.139, 17.779], [10.19, 0.218, 20.13], [2.139, 2.044, 23.279], [0.52, 8.664, 15.903], [0.843, 3.794, 23.653], [8.862, 9.037, 21.89], [0.604, 8.963, 19.525], [2.432, 5.192, 18.549], [9.979, 7.289, 22.182], [9.975, 3.789, 22.178], [0.89, 9.032, 21.7], [7.39, 5.538, 23.28], [7.383, 9.049, 17.632], [6.308, 8.989, 19.452], [3.291, 7.296, 23.71], [0.838, 1.8, 19.517], [4.922, 7.356, 20.02], [7.36, 7.141, 19.182], [9.898, 2.454, 13.538], [6.138, 9.035, 21.696], [6.098, 7.289, 23.653], [3.858, 3.833, 18.2], [10.041, 7.324, 20.142], [6.093, 3.792, 23.651], [2.139, 5.544, 23.283], [1.988, 10.366, 18.929], [0.886, 2.038, 21.695], [0.005, 3.718, 19.87], [9.472, 4.995, 14.766], [6.138, 5.539, 21.695], [1.973, 7.497, 19.544], [0.888, 5.538, 21.697], [6.671, 7.584, 15.529], [9.82, 7.16, 15.405], [3.286, 0.295, 23.702], [8.859, 2.037, 21.887], [4.902, 0.207, 20.003], [0.848, 7.288, 23.658], [0.844, 0.294, 23.652], [7.45, 0.26, 19.424], [6.213, 5.576, 19.611], [3.289, 3.342, 16.363], [9.976, 0.288, 22.178], [2.12, 7.991, 16.694], [10.041, 8.954, 17.686], [10.09, 3.325, 15.839], [3.861, 0.691, 16.184], [3.5, 7.177, 18.187], [5.041, 5.527, 17.956], [9.125, 3.726, 17.874], [3.728, 6.01, 14.099], [3.358, 9.481, 13.138], [5.631, 7.118, 13.758], [3.227, 0.623, 11.92], [2.082, 6.132, 12.077], [8.417, 7.086, 17.204], [7.339, 6.681, 12.143], [2.035, 6.526, 13.854], [0.134, 1.826, 15.081], [1.73, 8.26, 13.961], [2.676, 2.284, 18.924], [3.812, 4.157, 12.932], [0.992, 5.275, 14.379], [4.824, 9.169, 17.858]]}, "structure_after_r2SCAN": {"cell_angstrom": [10.5, 10.5, 29.0], "elements": "Si O O Si O O Si O O O O O O O O O O O Si Si O Si O O O O Si Si O O Si O O Si Si O Si O Si Si O O O O Si Si O O O O O O O Si Si O O O Si Si Si O O Si O O O Si O O O Si O Hf Hf O Hf O O O Hf O O Hf O O O O O O Hf Hf Hf O O O O Hf O Hf Hf O O Hf Hf O O Hf O Hf Hf O Hf O Hf O Hf O O O O O Hf O O Hf O O O Hf O O O O O O O O O O O Hf O Hf O O O O Lu O Lu O Lu Lu O O Lu O Ge Ge O O Lu O O", "tags": "110110010111001001101111011001000100010100000111100100100011011010001010111222122112212221121211222211121221122221121111221122121121211221221112111111111111111111111", "positions_angstrom": [[3.189, 2.059, 14.803], [3.439, 6.803, 9.748], [6.627, 9.704, 5.434], [9.707, 1.952, 11.852], [8.403, 7.496, 9.896], [6.718, 4.893, 7.628], [4.509, 2.993, 8.341], [5.883, 2.918, 9.178], [7.6, 8.615, 7.725], [0.443, 0.905, 11.89], [5.484, 4.997, 12.206], [7.091, 9.79, 10.09], [5.556, 5.339, 5.29], [1.045, 4.351, 5.951], [4.079, 9.526, 9.756], [8.348, 3.036, 8.291], [1.243, 9.675, 5.564], [7.41, 4.668, 10.28], [0.899, 6.452, 11.052], [0.204, 8.68, 6.341], [10.545, 0.042, 14.97], [8.418, 10.128, 10.957], [1.717, 2.022, 14.08], [0.945, 7.91, 10.283], [4.457, 6.346, 7.41], [8.349, 1.107, 11.57], [4.406, 8.022, 10.295], [7.862, 9.688, 6.51], [9.864, 2.401, 6.254], [0.898, 5.114, 10.086], [4.021, 10.445, 8.45], [7.293, 3.114, 5.842], [2.915, 6.08, 5.317], [0.811, 3.509, 9.877], [3.371, 5.82, 8.473], [4.822, 3.277, 6.761], [7.117, 3.914, 8.871], [9.957, 3.011, 10.642], [1.555, 5.878, 6.207], [7.064, 5.037, 11.835], [3.652, 4.265, 8.89], [3.831, 10.454, 5.33], [1.917, 5.953, 7.788], [3.85, 1.557, 8.54], [6.113, 4.17, 6.289], [1.84, 1.014, 11.064], [5.822, 7.603, 9.59], [9.936, 6.537, 11.82], [4.142, 2.597, 13.618], [1.891, 1.73, 6.183], [5.171, 9.845, 7.468], [1.997, 2.648, 10.668], [8.015, 0.734, 6.999], [0.844, 2.901, 6.687], [8.631, 7.429, 11.504], [9.223, 9.119, 5.832], [2.683, 10.059, 7.615], [0.941, 3.118, 8.301], [0.536, 9.292, 9.496], [7.185, 8.381, 9.252], [2.395, 0.167, 6.128], [4.344, 8.066, 11.888], [8.625, 8.948, 12.089], [8.362, 2.306, 6.82], [1.563, 10.524, 9.793], [4.749, 7.971, 5.411], [0.517, 7.113, 5.949], [4.431, 6.442, 5.796], [9.635, 9.966, 9.927], [0.293, 8.938, 7.948], [8.088, 4.463, 12.903], [5.069, 9.499, 5.869], [8.05, 4.849, 15.902], [6.184, 1.907, 19.082], [8.387, 0.065, 17.557], [3.214, 8.737, 21.425], [4.331, 6.988, 21.714], [5.696, -0.014, 23.186], [4.962, 9.002, 14.193], [3.212, 5.242, 21.426], [4.329, -0.013, 21.711], [4.831, 1.762, 17.608], [4.624, 3.483, 19.602], [6.995, 8.731, 22.815], [3.214, 1.739, 21.424], [7.674, -0.127, 15.654], [8.464, 5.234, 21.426], [5.74, 1.731, 21.228], [8.139, -0.019, 23.237], [7.194, 3.753, 19.05], [6.144, 9.183, 15.78], [1.746, 8.736, 22.819], [0.517, 5.437, 19.089], [2.89, 3.489, 23.238], [9.796, 5.461, 17.61], [9.989, 1.404, 17.483], [8.139, 3.48, 23.236], [4.329, 3.49, 21.712], [8.144, 6.983, 23.243], [6.991, 1.731, 22.812], [3.491, 0.248, 17.806], [7.458, 1.809, 17.515], [9.786, -0.082, 19.588], [1.743, 1.738, 22.814], [0.223, 8.522, 15.385], [0.447, 3.488, 23.188], [8.466, 8.731, 21.425], [0.364, 8.658, 19.104], [2.187, 4.906, 18.104], [9.583, 6.983, 21.717], [9.579, 3.483, 21.712], [0.494, 8.726, 21.235], [6.994, 5.232, 22.815], [7.231, 8.786, 17.517], [5.922, 8.692, 19.083], [2.895, 6.99, 23.245], [0.592, 1.508, 19.07], [4.552, 7.067, 19.536], [7.051, 6.819, 18.835], [9.68, 2.537, 13.352], [5.742, 8.729, 21.231], [5.702, 6.983, 23.188], [3.585, 3.548, 17.751], [9.764, 7.036, 19.668], [5.697, 3.486, 23.186], [1.743, 5.238, 22.818], [1.702, 10.092, 18.475], [0.49, 1.731, 21.23], [-0.272, 3.417, 19.402], [9.381, 4.777, 14.468], [5.741, 5.233, 21.23], [1.706, 7.223, 18.942], [0.492, 5.232, 21.232], [6.675, 7.372, 15.278], [9.526, 7.032, 14.965], [2.89, -0.011, 23.236], [8.463, 1.73, 21.422], [4.447, -0.125, 19.533], [0.452, 6.982, 23.193], [0.448, -0.012, 23.187], [7.034, 0.013, 19.231], [5.906, 5.292, 19.169], [3.137, 3.218, 15.899], [9.58, -0.018, 21.713], [1.872, 7.368, 15.89], [9.905, 8.716, 17.247], [10.072, 3.16, 15.64], [3.393, 0.54, 15.446], [3.259, 6.835, 17.615], [4.777, 5.229, 17.492], [8.856, 3.447, 17.476], [3.648, 5.983, 14.13], [3.193, 9.687, 13.434], [5.466, 7.039, 13.506], [3.083, 0.527, 11.884], [2.052, 6.096, 12.125], [8.254, 6.837, 16.869], [7.288, 6.703, 12.087], [1.949, 6.545, 14.063], [0.11, 1.761, 14.714], [1.54, 8.276, 13.631], [2.385, 1.991, 18.384], [3.552, 4.311, 12.674], [0.873, 5.186, 14.228], [4.604, 8.941, 17.321]]}, "run_times": ["melt and quench of 2 cells with the learned potential PET-MAD, 64 runs (165 atoms): 2,014 to 6,081 s each on 4 vCPUs (AMD EPYC, Intel Xeon).", "r²SCAN relaxation, 128 runs (165 atoms): 111 to 1,196 s each on 16 vCPUs (AMD EPYC, Intel Xeon).", "HSE06 single point, 4 runs (165 atoms): 721 to 975 s each on 16 vCPUs (AMD EPYC, Intel Xeon)."]}